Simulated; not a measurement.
{"formula": "Ni5Zn2Al", "space_group": "I4/mmm", "property": "surface energy and work function", "of": {"face": "(1 0 1)", "termination": "half a plane of Ni, with Ni at 0.44 Å and Zn at 0.89 Å beneath it as cut"}, "method": {"name": "r²SCAN on a slab", "program": "dft", "known_error": "In our r²SCAN tests, work functions were 0.2 eV too low on average and up to 0.7 (37 faces of 16 crystals), and five elements' mean surface energies within 21% of measurement; compounds' are untested."}, "notes": ["The slab has no spin, so any moment that Ni would take up at the face is left out.", "The surface stress is rough: in our test on one face of a metal, it went from 0.8 to 1.9 N/m with the mesh and the thickness.", "The cut leaves half of one plane on each side, and a face that ends in a whole plane can have very different values.", "The cut breaks 31.9 Ni–Ni (2.46 to 2.64 Å), 15.9 Ni–Al (2.46 to 2.64 Å), 15.9 Ni–Zn (2.47 to 2.49 Å) and 8.0 Zn–Zn (2.64 Å) bonds per nm², for the two new faces together.", "The slab is bare and stoichiometric. A learned potential (PET-OMat) chose its cut and starting positions, from which r²SCAN relaxed it. A reconstruction may have been missed, and no other thickness was tried."], "values": {"surface_energy_J_per_m2": 2.31, "work_function_eV": 4.55, "tensile_surface_stress_averaged_over_directions_N_per_m": 1.6, "outer_atoms_move_out_from_slab_middle_A": {"Ni": -0.23}}, "structure": {"cell": {"a": 3.738, "c": 12.897}, "sites": [["Ni", "2a", 0, 0, 0], ["Ni", "8g", 0, 0.5, 0.1234], ["Zn", "4e", 0, 0, 0.2491], ["Al", "2b", 0, 0, 0.5]], "relaxed_in": "r²SCAN", "starting_structure": "a calculated one from the Alexandria database", "slab": {"atoms": 48, "thickness_A": 10.8, "surface_cell": {"a": 6.97, "b": 7.48, "gamma": 74.4}}}, "ground_state": {"method": "r²SCAN", "program": "dft", "energy_above_hull_meV_per_atom": 30, "magnetic_order": "none"}, "notes_on_the_results": {"notes": ["Another cut of this face gives 2.28 J/m², as the mean of its two sides.", "Another cut of this face gives 2.27 J/m², as the mean of its two sides."]}, "run_times": {"this_property": ["The learned potential PET-OMat, first guess at the structure, which DFT may not use (8 atoms): 11 s on 4 vCPUs (AMD EPYC).", "The learned potential PET-OMat, screening and relaxations of candidate slabs, 3 runs (at most 112 atoms): from 29 s (1 face) to 2.0 min (14 faces) on 16 vCPUs (Intel Xeon), summing to 3.1 min.", "r²SCAN relaxation in a fixed cell, 6 runs (cell with vacuum): from 12 s (16 atoms, 100 k-points, 4 steps) to 2.4 min (48 atoms, 30 k-points, 4 steps) on 16 vCPUs, summing to 7.0 min.", "r²SCAN single point, 8 runs: from 22 s (16 atoms, 11×11×11 k-mesh) to 2.9 min (24 atoms, 120 k-points, cell with vacuum) on 16 vCPUs, summing to 11 min.", "r²SCAN single point, 3 runs: from 51 s (16 atoms, 225 k-points, cell with vacuum) to 1.9 min (8 atoms, 2,280 k-points) on 4 vCPUs (Intel Xeon), summing to 3.8 min.", "Together these used 5.9 vCPU-hours.", "These runs were for 6 cuts of its faces together."]}}